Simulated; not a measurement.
{"formula": "Sr2InTaO6", "space_group": "P2_1/c", "property": "point defect", "of": {"defect": "N on O's site", "site": ["O", "4e", 0.2623, 0.7064, 0.0352]}, "method": {"name": "DD-RSH-CAM supercell at one k-point, with the atoms held where r²SCAN left them after a search in PBEsol, and corrected for its size", "program": "VASP 6.6.1, with our DFT code for the band gap and the permittivities, and pydefect 0.10.1 for the correction", "known_error": "Four deep acceptors' levels were 0.4 to 1.2 eV deeper than measured."}, "notes": ["Only the nearest neighbours are listed, so longer bonds may be left out.", "The remaining notes are on the crystal's structure and ground state.", "In a wide-gap oxide of Ti, V, Nb, Ta, Mo or W, the gap in r²SCAN is typically 0 to 15% below the measured edge of absorption, by our tests."], "caution": "Some of these results are doubtful; see the notes after them.", "structure": {"cell": {"a": 5.735, "b": 5.766, "c": 9.933, "beta": 125.19}, "sites": [["Sr", "4e", 0.2555, 0.0292, 0.7496], ["In", "2a", 0, 0, 0], ["Ta", "2d", 0.5, 0, 0.5], ["O", "4e", 0.1913, 0.0158, 0.2606], ["O", "4e", 0.2623, 0.7064, 0.0352], ["O", "4e", 0.3327, 0.2264, 0.0375]], "relaxed_in": "r²SCAN", "starting_structure": "a measured one from the Crystallography Open Database"}, "values": {"host_band_gap_eV": 7.24, "stable_charges": [3, 2, 0, -1], "further_charges_may_be_stable": true, "transition_levels": [{"charges": "+3/+2", "above_valence_band_eV": 1.73, "below_conduction_band_eV": 5.51}, {"charges": "+2/0", "above_valence_band_eV": 2.77, "below_conduction_band_eV": 4.47}, {"charges": "0/-1", "above_valence_band_eV": 3.06, "below_conduction_band_eV": 4.18}]}, "ground_state": {"method": "r²SCAN", "program": "our DFT code", "energy_above_hull_meV_per_atom": 0, "magnetic_order": "none"}, "notes_on_the_results": {"notes": ["Charges from +3 to −1 were calculated, in a supercell of 80 atoms whose images lie 11.5 Å apart. There, at one mean-value k-point, away from Γ, VASP relaxed 21 defect structures with PBEsol, and then, with r²SCAN, the best at each charge that the defect held. A relaxation stops, often at its first step in the second functional, once it is predicted to gain under 4 meV more in the first or 8 meV in the second, and that gain is counted. One that runs out of steps may have up to 50 meV left. The size correction (after Kumagai and Oba) uses a static permittivity of 20 to 23 by axis. Of three sites it is on the one that is lowest at a charge of −1, by 0.01 and 0.03 eV in PBEsol. Its other charges were started only there, and on another site its levels may differ.", "VASP then ran DD-RSH-CAM on five of the defect's structures and on the perfect cell, with the atoms held. Those are the states that were stable in r²SCAN or might become so, and the hybrid hasn't tested any other charge. The valence-band top is the perfect cell's highest level, moved by r²SCAN's step from its k-point to the true top, and the gap of 7.2 eV is DD-RSH-CAM's by our DFT code. These values leave out spin–orbit coupling, which narrows the ground state's gap by 0.03 eV. DD-RSH-CAM's share of exact exchange falls from 100% at short range to 24% at long range, which is the inverse of the crystal's electronic permittivity, and is half way between at 0.3 Å. Where a band edge is made of d levels whose shell isn't full, DD-RSH-CAM's gap can be far too wide: by 1 to 3 eV in the monoxides from MnO to NiO (Liu et al., 2020, J. Phys.: Condens. Matter 32, 015502). In our tests it is 0.7 eV too wide in TiO₂, whose shell is empty, and in LiCoO₂, whose cobalt has no moment, it is 6.5 eV where HSE06 gives 4.2.", "As the Fermi level rises through the gap, the defect's charge goes from +3 to +2, then 0, then −1. (+3/+2) lies 1.73 eV above the valence-band top and 5.51 eV below the conduction-band bottom. (+2/0) lies 2.77 eV above the valence-band top and 4.47 eV below the conduction-band bottom. It takes more than one electron at once, but there the charge +1 lies 0.08 eV higher, so near that a negative U isn't shown. (0/−1) lies 3.06 eV above the valence-band top and 4.18 eV below the conduction-band bottom.", "Counting from the valence-band top, the study from r²SCAN's energies, in HSE06's gap of 5.8 eV, has (+3/+2) at 0.83 eV; (+2/0) at 1.70 eV; (0/−1) at 2.09 eV. That puts (+3/+2) 5.02 eV, (+2/0) 4.14 eV and (0/−1) 3.75 eV below HSE06's conduction-band bottom.", "At a charge of −1, it has 1 Ta at 1.90 Å, 1 In at 2.11 Å and 1 Sr at 2.58 Å, where O had 1 Ta at 1.99 Å, 1 In at 2.15 Å and 1 Sr at 2.55 Å. At a charge of 0, with one unpaired electron and 74% of the atoms' spin on one N, it has 1 Ta at 2.06 Å, 1 In at 2.15 Å and 1 Sr at 2.65 Å, where O had 1 Ta at 1.99 Å, 1 In at 2.15 Å and 1 Sr at 2.55 Å. At a charge of +2, with one unpaired electron and 66% of the atoms' spin on one N, it has 1 O at 1.38 Å, 1 Ta at 2.17 Å and 1 In at 2.26 Å, where O had 1 Ta at 1.99 Å, 1 In at 2.15 Å and 1 Sr at 2.55 Å (of which 1 Sr is now 2.84 Å away), and lies 0.3 Å off the site, and one O atom has moved 1.3 Å towards the defect's site. At a charge of +3, it has 2 O at 1.47 to 1.52 Å and 1 Ta at 2.03 Å, where O had 1 Ta at 1.99 Å, 1 In at 2.15 Å and 1 Sr at 2.55 Å (of which 1 Sr is now 3.97 Å away and 1 In is now 2.90 Å away), and lies 1.3 Å off the site.", "At a charge of +3, DD-RSH-CAM leaves a force of 1.4 eV/Å, net of any in the perfect cell, on an atom, so that state might gain up to some tenths of an eV by relaxing."]}, "run_times": {"this_property": ["Our DFT code, r²SCAN DFPT permittivity and Born charges with their ground state (20 atoms, 36 k-points, further k-points of its own for the field's response): 23 s on 16 vCPUs (AMD EPYC).", "Our DFT code, RPA@r²SCAN dielectric matrix at one q-point with its ground state (20 atoms, 2 k-points, 1,120 empty bands, 150 eV screening cutoff): 17 s on 16 vCPUs (Intel Xeon).", "Our DFT code, DD-RSH-CAM single point (20 atoms, 24 k-points): 57 s on 16 vCPUs (Intel Xeon).", "Our DFT code, DD-RSH-CAM's screened stand-in single point with band energies (20 atoms, 24 k-points, bands at 6 k-points): 3.5 min on 16 vCPUs (Intel Xeon).", "Our DFT code, r²SCAN single point (20 atoms, 36 k-points): 16 s on 4 vCPUs (Intel Xeon).", "Our DFT code, HSE06 single point with band energies (20 atoms, 24 k-points, bands at 6 k-points): 62 s on 16 vCPUs (AMD EPYC).", "Our DFT code, r²SCAN single point with band energies (20 atoms, 64 k-points, bands at 4 k-points): 21 s on 4 vCPUs (Intel Xeon).", "Our DFT code, r²SCAN DFPT Γ-point phonons, permittivity and Born charges with their ground state (20 atoms, 36 k-points, further k-points of its own for the field's response): 56 s on 16 vCPUs (AMD EPYC).", "pydefect, finite-size charge corrections, 27 runs: 1 to 3 s each on 4 vCPUs, summing to 53 s.", "Its runs, timed or not, include those on the perfect crystal, and the semilocal search for the defect's structures."]}}